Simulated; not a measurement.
{"formula": "SrY2Ga2", "space_group": "P4/mbm", "property": "relaxed structure and formation energy", "method": {"name": "r²SCAN", "program": "dft", "known_error": "On alloys and other crystals with few anions or none in our tests, it missed measured formation enthalpies by 0.05 eV per atom and volumes by 1.5% on average. Its competing phases and elements may have used any of our builds. Put on one zero, their energies agreed within 0.13 meV per atom in nine of ten, but about one magnetic run in fifty ended in another state."}, "notes": ["The hull is built from a list of measured and predicted phases of these elements, in the same method. Most of those were relaxed by a learned potential and then loosely by DFT, which in a few left the potential's cell as it was.", "In our tests the cohesive energies of 22 transition metals missed by 0.4 eV per atom on average, and a compound carries its elements' errors in proportion.", "The states at the Fermi level are averaged over about 0.1 eV.", "Our list of phases has no other structure of this formula, so none was compared.", "r²SCAN can give a metal moments that are too large, or that the real one lacks, and can choose the wrong order."], "structure": {"cell": {"a": 8.184, "c": 4.059}, "sites": [["Y", "4g", 0.1728, 0.6728, 0], ["Sr", "2b", 0, 0, 0.5], ["Ga", "4h", 0.3837, 0.8837, 0.5]], "relaxed_in": "r²SCAN", "before_relaxation": {"source": "a guess, made by putting other elements into a known structure and scaling its cell", "space_group": "P4/mbm", "cell": {"a": 7.796, "c": 4.454}, "sites": [["Y", "4g", 0.1741, 0.6741, 0], ["Sr", "2b", 0, 0, 0.5], ["Ga", "4h", 0.3774, 0.8774, 0.5]]}}, "values": {"formation_energy_eV_per_atom": -0.44, "energy_above_hull_meV_per_atom": 172, "cohesive_energy_eV_per_atom": 3.58, "band_gap_eV": 0.0, "states_at_fermi_level_per_eV_per_atom": 0.55, "unenhanced_sommerfeld_coefficient_mJ_per_K2_per_mol_of_atoms": 1.3, "density_g_per_cm3": 4.95, "volume_Å3_per_atom": 27.19, "magnetic_order": "antiferromagnetic", "kind_of_order_is_decided_in_this_method": true, "net_moment_μB_per_formula_unit": 0.0, "dimensions_of_bonding": 3, "is_polar": false, "nearest_neighbours_Å": {"Ga–Ga": 2.69, "Y–Ga": 3.15, "Sr–Ga": 3.28}, "neighbours": {"Y": "6 Ga (4 at 3.15 and 2 at 3.17 Å) and 4 Sr at 3.65 Å", "Sr": "4 Ga at 3.28 Å, 8 Y at 3.65 Å and 2 Sr at 4.06 Å", "Ga": "1 Ga at 2.69 Å, 6 Y (4 at 3.15 and 2 at 3.17 Å) and 2 Sr at 3.28 Å"}, "lowest_mixture_of_other_formulas": [{"formula": "YGa", "space_group": "Cmcm", "share_of_atoms": 0.8, "formation_energy_eV_per_atom": -0.764, "structure_is_from": "the Materials Project"}, {"formula": "Sr", "share_of_atoms": 0.2}], "energy_above_that_mixture_meV_per_atom": 172}, "notes_on_the_results": {"notes": ["DFT reaches this structure both by itself and after a learned potential has taken the relaxation's first steps. No distortion of lower symmetry was looked for, except any that an order of spins or orbitals brings, so the crystal may be unstable against one.", "The formation energy is relative to fcc Sr (ferromagnetic in r²SCAN, unlike the real metal; the moments lower that metal by about 8 meV per Sr atom), hcp Y (ferromagnetic in r²SCAN, unlike the real metal; the moments lower that metal by about 40 meV per Y atom) and α-Ga."]}, "run_times": {"relaxation_and_ground_state": ["The learned potential PET-MAD, first guess at the structure, which DFT may not use (10 atoms): 15 s on 4 vCPUs (AMD EPYC).", "r²SCAN single point, 27 runs (10 atoms): from 9 s (160 k-points, light settings) to 2.0 min (160 k-points, spin-polarised, light settings) on 4 vCPUs (AMD EPYC), summing to 13 min.", "r²SCAN single point, 23 runs (spin-polarised): from 10 s to 36 s (both of those: 20 atoms, 96 k-points, light settings) on 16 vCPUs (AMD EPYC), summing to 7.3 min.", "r²SCAN relaxation, 7 runs: from 5 s (10 atoms, 160 k-points, 2 steps) to 40 s (20 atoms, 192 k-points, spin-polarised, 6 steps) on 16 vCPUs (AMD EPYC), summing to 2.4 min.", "r²SCAN relaxation (10 atoms, 54 k-points, spin-polarised, 4 steps): 24 s on 4 vCPUs (AMD EPYC).", "r²SCAN single point with band energies (20 atoms, 192 k-points, bands at 68 k-points, spin-polarised): 49 s on 16 vCPUs (AMD EPYC).", "Together these used 3.8 vCPU-hours."]}}